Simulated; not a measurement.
{"step": "AlH2(N(CH3)3)* → AlH(N(CH3)3)* + H*", "face": "RuAl(110)", "about": "Part of a network of reactions for the thermal atomic layer deposition of RuAl on itself. The slab was cut from the crystal at rev-vdW-DF2's lattice (a = 2.993 Å), and is 6.3 Å thick, with its lowest 50% of atoms held and Al and Ru outermost. In rev-vdW-DF2 its surface energy is 42% above that of the lowest face that was tried, (100), at chemical potentials midway between those of the film's equilibria with its two neighbouring solids. In rev-vdW-DF2's tests of this slab with Cl, CO and an adatom, a finer k-mesh than the energies' moved an energy of adsorption by up to 0.007 eV (0.4%), a wider cell (where the site was the same) by 0.01 eV (0.6%), and more held layers by 0.05 eV (2.7%), where the percentages are of those energies' mean size. The clean slab has no moment in rev-vdW-DF2, but r²SCAN+rVV10 has a magnetic state that is 1 meV an atom lower, which isn't used.", "method": "Plane-wave PAW DFT in our DFT code. rev-vdW-DF2 made the structures and vibrations, from starts that learned potentials proposed, and r²SCAN+rVV10, optB88-vdW and RPBE are single points on those structures. optB88-vdW is close kin to rev-vdW-DF2, so their agreement shows little, and RPBE has no dispersion, so it binds large fragments too weakly. A star marks what is adsorbed. Each fragment is alone in its cell on a clean face, where a film that grows is crowded and rough. Energies are electronic, with no zero-point energy unless they say so. The slab is Al32Ru32, with its lowest 32 atoms held, in a cell of 1.01 nm² by 25 Å, with a dipole correction. Its k-mesh is 2×2 shifted for structures and 3×3 for energies, which are extrapolated from a Gaussian smearing of 0.2 eV. Each energy had a search for lower electronic states. rev-vdW-DF2's also tested for a magnet, and the other methods have spin only where it found one. Wavenumbers are with the slab held still, so by the reduced mass the stretch of a bond to one of its atoms is too low, by up to about half where that atom is much the lighter. Reactants and products are each at their lowest found, and apart, from runs that aren't among those timed here. Atoms count as bonded within 1.22 times the sum of their covalent radii plus 0.1 Å, and hollows of different stacking aren't told apart.", "search": "The learned potential PET-MAD began 18 scans and 40 guesses with the bonds half made, and refined the lowest, which it also tried at 24 other places. Another learned potential climbed from 32 copies of the lowest tops. DFT tried 2 of the lowest paths, and a lower one may exist. Moves between sites and conformers are taken to be faster than the step. One calculator jumped between all these structures, which is the likely cause of any warning on its trajectory's energy.", "known_errors": ["Against 15 barriers of small molecules on Ru, Rh, Ir and NiAl, derived from measurements (three are those of functionals that match molecular beams, one of them RPBE), the mean absolute error was 0.41 eV (46% of the mean size) in rev-vdW-DF2, 0.50 (55%) in r²SCAN+rVV10, 0.35 (39%) in optB88-vdW and 0.16 (18%) in RPBE. On average rev-vdW-DF2 put the 7 from the gas 0.56 eV (77%) too low, the 5 splittings on the surface 0.29 eV (31%) too low and the 3 recombinations 0.28 eV (22%) too high. In rev-vdW-DF2, 29 differences between them of over 0.2 eV (0.87 on average) were 58% off, and 86% had the right sign. So rev-vdW-DF2 missed our pass mark (0.2 eV and 25%, with differences under 50% off and 85% right in sign). RPBE met it. Trends between faces are barely tested. No measured case had a halogen, a precursor or a large ligand, or was on Mo or a silicide.", "In all 26 whole reactions that were checked against tabulated enthalpies (of metal halides, carbonyls and RuO₄), all four methods put the way from the gaseous precursor to the film too far uphill, by a mean 1.6 to 1.9 eV a molecule (47% to 57% of the mean size). Their spread doesn't show this error, and how it's shared among the steps is unknown.", "A random 162 steps were searched again on PET-MAD alone, about three times as hard and from another seed. In rev-vdW-DF2 its top was over 0.1 eV lower (about 14% of a typical barrier) in 24, and that much higher in 11. Only 10 of the lower ones were converged saddles that lead to the products, and those were at most 0.5 eV lower.", "As a test of the program alone, VASP made r²SCAN+rVV10 single points on the same structures for 1099 steps of smaller fragments without spin. Its barriers differed from our DFT code's by a mean 0.004 eV (0.6% of their mean size), and by at most 0.03."], "outcome": "The top is a saddle that was converged on DFT's forces, with a negative curvature along its mode. DFT relaxations from its two sides gave the structures before and after it. Those could stop at 0.05 eV/Å, so either may be a shelf and no true minimum.", "top_above_the_reactants_eV": {"rev-vdW-DF2": 0.02, "r²SCAN+rVV10": 0.03, "optB88-vdW": 0.04, "RPBE": 0.0, "range": "0.04 eV, of values near zero (0.02 eV without RPBE)"}, "reaction_energy_eV": {"rev-vdW-DF2": -0.05, "r²SCAN+rVV10": -0.07, "optB88-vdW": -0.03, "RPBE": -0.08, "range": "0.05 eV, of values near zero (0.04 eV without RPBE)", "signs": "too near zero to tell"}, "rates": {"about": "By transition-state theory, at kT/h over the highest in free energy of the top and the two sides, with no tunnelling, diffusion or count of equivalent paths. Where two fragments meet, a constant is per site, and is to be multiplied by both coverages. The adsorbate's atoms vibrate harmonically on a rigid slab, with imaginary modes and those under 50 cm⁻¹ raised to that, which understates the entropy of what is loosely bound.", "°C": [200, 300, 400], "forward": {"rev-vdW-DF2_zero_point_change_to_the_top_eV": -0.03, "rev-vdW-DF2_prefactor_over_the_top_at_300_°C_per_s": "1.2e+13", "log10_rate_constant_per_s": {"rev-vdW-DF2": [13.0, 13.1, 13.1], "r²SCAN+rVV10": [13.0, 13.1, 13.1], "optB88-vdW": [13.0, 13.1, 13.1], "RPBE": [13.0, 13.1, 13.1], "range": [0.0, 0.0, 0.0], "range_without_RPBE": [0.0, 0.0, 0.0]}}, "backward": {"rev-vdW-DF2_zero_point_change_to_the_top_eV": -0.03, "rev-vdW-DF2_prefactor_over_the_top_at_300_°C_per_s": "1.1e+13", "log10_rate_constant_per_s": {"rev-vdW-DF2": [12.4, 12.6, 12.7], "r²SCAN+rVV10": [12.1, 12.4, 12.6], "optB88-vdW": [12.7, 12.8, 12.9], "RPBE": [12.1, 12.4, 12.5], "range": [0.6, 0.4, 0.4], "range_without_RPBE": [0.6, 0.4, 0.3]}}}, "in_rev-vdW-DF2": {"apart": {"AlH2(N(CH3)3)*": "Al to 2 Al and 2 Ru; H to 1 Ru (×2)", "AlH(N(CH3)3)*": "Al to 2 Al and 2 Ru; H to 1 Ru", "H*": "H to 2 Ru"}, "along_the_path": {"before": {"eV_against_the_top_on_the_structures_mesh": -0.02, "parting_Al1–H15_Å": 1.95, "bonded": "Al to 2 Al and 2 Ru; H to 1 Ru (×2)"}, "top": {"eV_against_the_top_on_the_structures_mesh": 0.0, "parting_Al1–H15_Å": 2.34, "bonded": "Al to 2 Al and 2 Ru; H to 1 Ru (×2)"}, "after": {"eV_against_the_top_on_the_structures_mesh": -0.15, "parting_Al1–H15_Å": 3.1, "bonded": "Al to 2 Al and 2 Ru; H to 2 Ru; H to 1 Ru"}}, "at_the_top": {"bonds_to_the_slab_Å": {"Al1–Ru(s)": [2.34, 2.36], "Al1–Al(s)": [2.75, 2.88], "H15–Ru(s)": [1.66], "H16–Ru(s)": [1.7]}, "own_bonds_Å": {"Al1–N6": 2.02, "C2–N6": 1.49, "N6–C7": 1.49, "N6–C11": 1.49, "Al1–H16": 1.93}, "bader_charge_e": 1.05, "bader_charges_e": {"Al1": 1.74, "C2": 0.28, "N6": -1.16, "C7": 0.27, "C11": 0.28}, "work_function_eV": {"clean": 4.91, "with_it": 2.66}, "d_band_centre_of_the_bonded_atoms_when_clean_eV": -0.83, "largest_move_of_a_slab_atom_Å": 0.2, "wavenumbers_cm-1": "323i 32 43 67 122 149 188 214 234 251 280 289 312 325 407 408 415 538 659 797 972 979 1037 1083 1084 1222 1225 1225 1394 1396 1424 1430 1433 1435 1449 1457 1462 1658 1776 2927 2928 2933 3010 3011 3017 3037 3047 3049", "structure_Å": "Al1 0.00 0.00 1.81; C2 -0.64 0.57 4.53; H3 -1.66 0.26 4.27; H4 -0.50 1.63 4.24; H5 -0.49 0.46 5.61; N6 0.33 -0.27 3.79; C7 1.73 0.15 4.11; H8 1.91 -0.01 5.19; H9 2.43 -0.46 3.52; H10 1.86 1.20 3.85; C11 0.15 -1.70 4.14; H12 -0.87 -2.02 3.88; H13 0.85 -2.31 3.56; H14 0.33 -1.84 5.22; H15 -1.45 -1.83 1.60; H16 0.93 1.69 1.77; Al(s) -1.80 1.30 -0.03; Al(s) 1.65 -1.14 -0.07; Ru(s) -1.02 -1.24 0.11; Ru(s) 0.84 1.39 0.10"}}, "run_times": ["a search for a fragment's poses with the learned potential PET-MAD (80 atoms): 476 s on 16 vCPUs (Intel Xeon).", "a search for a step's saddles with the learned potential PET-MAD (80 atoms): 510 s on 16 vCPUs (Intel Xeon).", "rev-vdW-DF2 search for a saddle and its ends in our DFT code, with the learned potential PET-MAD choosing the steps, 2 runs (80 atoms): 278 to 574 s each on 16 vCPUs (AMD EPYC, Intel Xeon).", "rev-vdW-DF2 relaxation of a slab in our DFT code (64 atoms): 22 s on 16 vCPUs (AMD EPYC).", "rev-vdW-DF2 single point on a slab in our DFT code, with a search for lower electronic states, 3 runs (64 to 80 atoms): 15 to 615 s each on 16 vCPUs (AMD EPYC, Intel Xeon).", "r²SCAN+rVV10 single point on a slab in our DFT code, with a search for lower electronic states, 2 runs (64 to 80 atoms): 83 to 202 s each on 16 vCPUs (AMD EPYC, Intel Xeon).", "optB88-vdW single point on a slab in our DFT code, with a search for lower electronic states, 2 runs (64 to 80 atoms): 29 to 82 s each on 16 vCPUs (AMD EPYC, Intel Xeon).", "RPBE single point on a slab in our DFT code, with a search for lower electronic states, 2 runs (64 to 80 atoms): 24 to 30 s each on 16 vCPUs (AMD EPYC).", "searches for saddles and their ends with a learned potential, and not DFT (80 atoms): 37 s on one shared H100.", "rev-vdW-DF2 force constants of an adsorbate by finite differences in our DFT code, 3 runs (80 atoms): 310 to 458 s each on 16 vCPUs (AMD EPYC, Intel Xeon)."]}